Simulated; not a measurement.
{"material": "amorphous SiO₂/largely crystalline HfO₂ with an oxide layer of 75% Ti and 25% Nb", "family": "dipole layers between amorphous silica and largely crystalline hafnia", "design": {"dopant": "Ti", "codopant": "Nb", "share": 25}, "added_cations_1e14_per_cm2": {"Nb": 1.81, "Ti": 5.44}, "method": "Learned potentials made this structure. NEP89 quenched the two films, and PET-MAD relaxed them, and then, with every mass set to 25 u, melted the middle of the stack at 5000 K, held it at 3200 K for 4.5 ps, cooled it to 1400 K in 9 ps and then to 100 K, and relaxed it. r²SCAN at 500 eV (PAW, Γ point, dipole correction) then relaxed it for up to 12 steps, towards 0.12 eV/Å. Atoms tagged 0 stayed where the potentials put them, and those tagged 2 moved as one body. The undoped stacks' and crystalline oxides' values were calculated beforehand in the DFT code, with the same PAW files. A threshold shift is the vacuum step of a blank, which is the same stack with a layer of HfO₂, less this stack's.", "check_against_measurements": "This method missed its check: for six elements, differences between mean shifts were 0.32 V off, where 0.25 was allowed and predicting no change gives 0.44. That supports a large change's direction, and not its size. The other quantities are unchecked. No measured shift was compared for Nb. Measured with Ti alone, in other stacks: about +0.25 V for 1 nm of its oxide (Maeng et al., Applied Physics Letters 96, 082905, 2010).", "limits": "There is no silicon channel, gate metal or fixed charge, and the layer was put at the interface by hand. The potentials have no explicit long-range electrostatics. PET-MAD's energies favour large dipoles more than r²SCAN's do, so it probably exaggerates differences between layers. The slab's free faces can set its gap. The melt's height is fixed by an assumed volume for each oxide, which the added thickness mostly repeats.", "note": "This is one small glass. Its step scatters from glass to glass by 0.6 to 1.2 V, depending on the layer, so only the mean of many is a prediction. A state's shares are as the DFT code divides it among the atoms, and another division would give other shares.", "zero_of_the_shifts": "The blank only adds HfO₂ to HfO₂, which should shift nothing, yet its vacuum step lies 0.26 ± 0.05 V from that of the stack with no layer, for an unknown cause. So the zero of these shifts is unsure by about that much, and those from the blank were mostly more negative than the measured ones. This layer's mean shift is negative from the blank and positive from the stack with no layer, so the calculation doesn't show which way it moves a threshold.", "threshold_shift_of_all_cells_V": {"mean": -0.107, "standard_error": 0.066, "cells": 125, "mean_from_the_stack_with_no_layer": 0.155}, "r2SCAN": {"vacuum_step_hafnia_less_silica_eV": -0.754, "slab_gap_eV": 2.708, "highest_filled_state_shares": {"O": 0.95, "Si": 0.0, "Hf": 0.05, "Ti": 0.0, "Nb": 0.0}, "lowest_empty_state_shares": {"O": 0.18, "Si": 0.02, "Hf": 0.01, "Ti": 0.8, "Nb": 0.0}, "threshold_shift_V": -1.174, "largest_force_left_eV_per_angstrom": 0.104, "dopants": {"Nb": {"effective_coordination_number": 5.62, "oxygen_bond_angstrom": 1.974, "share_of_its_oxygens_on_Si": 0.17, "share_of_its_oxygens_on_Hf": 0.83}, "Ti": {"effective_coordination_number": 4.13, "oxygen_bond_angstrom": 1.865, "share_of_its_oxygens_on_Si": 0.41, "share_of_its_oxygens_on_Hf": 0.45}}, "Si_O_Si_bridges": 42, "oxygens_on_one_Si": 12, "O_O_bonds": 0}, "structure_from_the_learned_potentials": {"cell_angstrom": [10.5, 10.5, 29.0], "elements": "O O O O Si O O Si Si Si O O Si O O O O Si Si O O O O O Si Si O Si O O O O O Si Si Si O Si Si Si Si O O O O O O Si O O O O O O O O O O Si Si Si O O Si O O Si O O O Si O O O O O Hf O O Hf O O O O Hf O O O O O O O Hf O Hf O Hf O O Hf O O Hf Hf Hf Hf O Hf Hf O O Hf O O Hf O O O O O O Hf Hf O Hf O O O O O Hf Hf Hf O O Hf O Hf O O Hf O O O O O Ti O Ti O O O Ti O O O Ti O Ti O Ti O Nb O O Nb O O O", "tags": "1011010000011000100100010110010101111111100011011001010111101110100100012111122221221221111122111222111211122112121221212111211212122222122112221111111111111111111111111", "positions_angstrom": [[2.363, 6.57, 10.898], [8.428, 9.501, 7.351], [1.254, 2.608, 9.55], [0.53, 7.221, 12.367], [6.46, 1.243, 5.875], [7.724, 10.004, 11.999], [7.334, 5.438, 5.592], [0.918, 10.482, 6.389], [5.293, 10.36, 8.12], [8.407, 6.592, 6.05], [3.147, 2.494, 5.958], [9.069, 8.629, 13.792], [8.364, 9.206, 10.743], [2.041, 4.934, 5.928], [6.105, 4.55, 7.842], [6.341, 0.931, 7.467], [5.302, 0.259, 9.714], [0.314, 2.493, 8.202], [7.405, 8.448, 8.047], [3.912, 10.069, 12.41], [0.814, 1.424, 7.112], [8.409, 8.034, 5.22], [5.873, 8.886, 7.658], [4.572, 5.556, 9.7], [0.693, 5.272, 6.796], [3.643, 3.883, 14.363], [4.574, 4.426, 15.593], [3.574, 0.929, 6.003], [9.287, 2.164, 8.595], [5.126, 2.904, 9.876], [3.861, 0.274, 7.479], [5.722, 1.538, 12.152], [2.281, 0.068, 5.491], [1.391, 7.879, 8.335], [4.348, 8.462, 12.424], [9.438, 7.387, 12.818], [3.006, 7.792, 8.766], [1.278, 7.818, 11.054], [8.971, 1.477, 10.053], [8.318, 10.065, 13.511], [2.311, 10.429, 12.316], [7.872, 6.982, 7.542], [10.147, 10.115, 5.44], [5.003, 0.852, 5.205], [4.012, 2.359, 14.039], [0.46, 7.932, 9.67], [0.218, 3.897, 7.461], [5.857, 1.581, 10.544], [1.894, 1.423, 11.86], [9.927, 5.966, 6.025], [1.153, 6.205, 8.024], [6.553, 2.658, 14.799], [7.592, 0.254, 5.214], [4.608, 7.885, 10.925], [3.555, 4.084, 7.969], [7.424, 1.768, 10.254], [1.451, 1.709, 15.621], [5.87, 0.872, 19.347], [0.965, 2.617, 11.184], [6.264, 4.364, 6.21], [3.718, 6.888, 9.987], [9.307, 10.362, 10.074], [8.866, 7.792, 11.368], [4.898, 4.13, 8.882], [9.885, 2.179, 11.213], [6.743, 2.852, 5.76], [3.355, 4.049, 6.343], [1.215, 4.034, 11.966], [0.94, 9.397, 7.593], [4.732, 4.597, 5.654], [8.635, 9.6, 5.742], [7.374, 8.644, 9.627], [4.483, 9.525, 21.98], [8.216, 9.545, 18.201], [9.516, 0.613, 13.787], [8.377, 4.26, 20.186], [9.761, 4.277, 18.589], [7.252, 0.779, 23.739], [1.954, 9.523, 21.773], [0.712, 2.526, 23.362], [7.252, 7.781, 23.751], [0.88, 9.169, 15.936], [7.252, 4.274, 23.746], [4.809, 4.279, 23.788], [4.498, 0.646, 17.7], [4.808, 7.773, 23.791], [4.488, 2.528, 21.974], [0.388, 6.41, 18.639], [8.281, 0.75, 20.153], [5.927, 2.948, 17.607], [3.236, 4.253, 20.072], [6.495, 7.898, 16.181], [5.957, 2.526, 23.368], [9.73, 9.525, 21.982], [5.031, 7.433, 17.578], [5.896, 7.544, 19.493], [7.024, 2.5, 19.622], [4.81, 0.778, 23.791], [7.203, 6.034, 21.79], [5.956, 9.525, 23.371], [3.623, 6.147, 18.359], [2.71, 7.847, 20.098], [9.628, 0.689, 18.558], [0.707, 6.026, 23.364], [1.917, 2.483, 19.622], [1.958, 9.721, 19.623], [0.715, 4.206, 19.946], [3.369, 7.776, 22.259], [5.952, 6.027, 23.371], [9.388, 7.323, 16.266], [0.203, 9.258, 18.725], [8.616, 7.777, 22.273], [5.77, 4.206, 19.828], [7.202, 9.527, 21.786], [7.059, 5.905, 19.662], [4.486, 6.028, 21.971], [10.064, 4.28, 23.793], [7.676, 5.036, 15.654], [2.005, 7.779, 23.737], [5.395, 9.377, 18.062], [9.732, 6.029, 21.978], [1.999, 5.97, 19.641], [6.843, 9.493, 19.601], [3.152, 0.815, 20.211], [3.372, 4.277, 22.256], [2.039, 4.028, 14.646], [3.952, 8.159, 15.882], [1.959, 2.528, 21.773], [8.366, 7.716, 20.098], [2.005, 4.273, 23.73], [2.217, 8.162, 14.874], [3.374, 0.776, 22.257], [8.62, 4.278, 22.271], [10.065, 0.777, 23.791], [9.735, 2.53, 21.979], [0.71, 9.523, 23.363], [0.643, 0.903, 19.894], [8.622, 0.777, 22.268], [2.005, 0.774, 23.727], [2.367, 4.336, 17.495], [9.414, 7.781, 18.241], [1.956, 6.032, 21.778], [10.063, 7.774, 23.795], [7.207, 2.532, 21.784], [10.248, 4.475, 16.435], [1.764, 9.34, 11.233], [5.578, 1.41, 14.01], [8.561, 2.557, 18.334], [1.3, 3.446, 16.409], [3.666, 4.948, 13.107], [1.723, 9.988, 13.766], [1.343, 6.402, 14.617], [6.322, 3.972, 16.078], [4.925, 0.318, 15.667], [5.576, 8.338, 13.454], [3.094, 7.674, 13.104], [1.918, 5.436, 13.072], [5.866, 5.498, 17.664], [5.688, 9.044, 15.159], [9.152, 6.019, 13.578], [9.29, 5.805, 15.435], [9.601, 0.614, 16.546], [4.37, 4.261, 18.375], [7.005, 10.358, 14.415], [8.437, 5.858, 18.235], [0.313, 0.317, 15.228], [0.558, 2.528, 17.985], [2.835, 10.172, 17.889], [3.598, 2.435, 18.281]]}, "structure_after_r2SCAN": {"cell_angstrom": [10.5, 10.5, 29.0], "elements": "O O O O Si O O Si Si Si O O Si O O O O Si Si O O O O O Si Si O Si O O O O O Si Si Si O Si Si Si Si O O O O O O Si O O O O O O O O O O Si Si Si O O Si O O Si O O O Si O O O O O Hf O O Hf O O O O Hf O O O O O O O Hf O Hf O Hf O O Hf O O Hf Hf Hf Hf O Hf Hf O O Hf O O Hf O O O O O O Hf Hf O Hf O O O O O Hf Hf Hf O O Hf O Hf O O Hf O O O O O Ti O Ti O O O Ti O O O Ti O Ti O Ti O Nb O O Nb O O O", "tags": "1011010000011000100100010110010101111111100011011001010111101110100100012111122221221221111122111222111211122112121221212111211212122222122112221111111111111111111111111", "positions_angstrom": [[2.294, 6.536, 10.863], [8.428, 9.501, 7.351], [1.24, 2.592, 9.553], [0.43, 7.147, 12.352], [6.46, 1.243, 5.875], [7.553, 9.932, 11.997], [7.334, 5.438, 5.592], [0.918, 10.482, 6.389], [5.293, 10.36, 8.12], [8.407, 6.592, 6.05], [3.147, 2.494, 5.958], [8.934, 8.571, 13.779], [8.285, 9.204, 10.756], [2.041, 4.934, 5.928], [6.105, 4.55, 7.842], [6.341, 0.931, 7.467], [5.287, 0.246, 9.71], [0.314, 2.493, 8.202], [7.405, 8.448, 8.047], [3.792, 10.026, 12.469], [0.814, 1.424, 7.112], [8.409, 8.034, 5.22], [5.873, 8.886, 7.658], [4.552, 5.556, 9.701], [0.693, 5.272, 6.796], [3.336, 3.703, 14.408], [4.175, 4.142, 15.754], [3.574, 0.929, 6.003], [9.287, 2.164, 8.595], [5.096, 2.898, 9.87], [3.861, 0.274, 7.479], [5.59, 1.497, 12.138], [2.281, 0.068, 5.491], [1.372, 7.88, 8.336], [4.216, 8.407, 12.454], [9.332, 7.334, 12.803], [2.982, 7.798, 8.767], [1.197, 7.765, 11.048], [8.922, 1.489, 10.048], [8.136, 9.993, 13.512], [2.188, 10.391, 12.332], [7.872, 6.982, 7.542], [10.147, 10.115, 5.44], [5.003, 0.852, 5.205], [3.721, 2.21, 13.983], [0.41, 7.911, 9.648], [0.218, 3.897, 7.461], [5.809, 1.573, 10.545], [1.806, 1.383, 11.856], [9.927, 5.966, 6.025], [1.153, 6.205, 8.024], [6.224, 2.523, 14.804], [7.592, 0.254, 5.214], [4.52, 7.865, 10.955], [3.555, 4.084, 7.969], [7.378, 1.785, 10.281], [1.231, 1.581, 15.65], [5.456, 0.683, 19.276], [0.909, 2.59, 11.173], [6.264, 4.364, 6.21], [3.664, 6.869, 9.985], [9.226, 10.368, 10.113], [8.821, 7.792, 11.349], [4.898, 4.13, 8.882], [9.83, 2.188, 11.203], [6.743, 2.852, 5.76], [3.355, 4.049, 6.343], [1.14, 4.012, 11.94], [0.94, 9.397, 7.593], [4.732, 4.597, 5.654], [8.635, 9.6, 5.742], [7.334, 8.625, 9.62], [4.053, 9.34, 21.888], [7.862, 9.378, 18.092], [9.326, 0.561, 13.743], [7.955, 4.079, 20.09], [9.374, 4.109, 18.531], [6.822, 0.593, 23.648], [1.524, 9.338, 21.682], [0.282, 2.34, 23.27], [6.822, 7.596, 23.66], [0.613, 9.037, 15.882], [6.822, 4.089, 23.654], [4.379, 4.094, 23.696], [4.144, 0.47, 17.613], [4.379, 7.588, 23.699], [4.058, 2.342, 21.883], [-0.004, 6.228, 18.568], [7.87, 0.556, 20.056], [5.603, 2.757, 17.588], [2.848, 4.052, 19.984], [6.241, 7.636, 16.144], [5.527, 2.34, 23.277], [9.301, 9.339, 21.891], [4.714, 7.256, 17.495], [5.512, 7.404, 19.399], [6.625, 2.324, 19.533], [4.38, 0.592, 23.699], [6.773, 5.849, 21.699], [5.526, 9.34, 23.28], [3.308, 5.979, 18.292], [2.314, 7.654, 20.002], [9.238, 0.499, 18.47], [0.277, 5.84, 23.273], [1.529, 2.313, 19.538], [1.571, 9.526, 19.533], [0.313, 4.03, 19.888], [2.939, 7.59, 22.168], [5.522, 5.841, 23.28], [9.065, 7.16, 16.178], [-0.165, 9.07, 18.624], [8.186, 7.592, 22.181], [5.352, 4.038, 19.744], [6.772, 9.342, 21.695], [6.659, 5.729, 19.577], [4.056, 5.842, 21.88], [9.634, 4.094, 23.701], [7.277, 4.925, 15.507], [1.575, 7.593, 23.646], [5.158, 9.231, 17.839], [9.302, 5.844, 21.887], [1.624, 5.77, 19.524], [6.482, 9.331, 19.499], [2.742, 0.65, 20.11], [2.942, 4.091, 22.165], [1.738, 3.89, 14.632], [3.713, 8.034, 15.84], [1.529, 2.343, 21.682], [7.966, 7.546, 19.999], [1.576, 4.087, 23.639], [2.009, 8.099, 14.843], [2.944, 0.59, 22.165], [8.19, 4.092, 22.18], [9.635, 0.592, 23.699], [9.305, 2.344, 21.887], [0.281, 9.338, 23.272], [0.25, 0.723, 19.781], [8.192, 0.592, 22.177], [1.575, 0.588, 23.636], [1.921, 4.258, 17.544], [9.038, 7.599, 18.153], [1.526, 5.847, 21.686], [9.633, 7.588, 23.704], [6.778, 2.346, 21.693], [9.869, 4.32, 16.352], [1.66, 9.293, 11.251], [5.292, 1.27, 13.971], [8.187, 2.377, 18.257], [0.938, 3.32, 16.388], [3.502, 4.853, 13.245], [1.555, 9.946, 13.76], [1.198, 6.319, 14.61], [6.009, 3.817, 16.093], [4.646, 0.188, 15.58], [5.422, 8.245, 13.497], [2.938, 7.622, 13.083], [1.773, 5.388, 13.093], [5.536, 5.31, 17.595], [5.537, 8.926, 15.207], [8.981, 5.951, 13.504], [8.915, 5.646, 15.355], [9.314, 0.481, 16.459], [3.979, 4.082, 18.27], [6.837, 10.245, 14.445], [8.052, 5.681, 18.151], [0.091, 0.2, 15.198], [0.18, 2.398, 17.908], [2.534, 9.924, 17.824], [3.197, 2.269, 18.127]]}, "run_times": ["melt and quench of 2 cells with the learned potential PET-MAD, 64 runs (169 atoms): 2,472 to 5,498 s each on 4 vCPUs (AMD EPYC, Intel Xeon).", "r²SCAN relaxation, 127 runs (169 atoms): 113 to 826 s each on 16 vCPUs (AMD EPYC, Intel Xeon).", "HSE06 single point, 4 runs (169 atoms): 507 to 950 s each on 16 vCPUs (AMD EPYC, Intel Xeon)."]}